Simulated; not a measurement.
{"film": "amorphous In–Ga–Zn oxide (In:Ga:Zn = 4:2:3)", "defect": "an oxygen vacancy", "method": "Plane-wave PAW DFT in VASP 6.6.1, with the potentials In_d, Ga_d_GW, Zn, O and H, at 450 eV, in a periodic amorphous cell of about 72 metal atoms, made self-consistent at the one k-point (¼, ¼, ¼). Each run begins with a rough one in PBEsol, which in a charged cell gives a BRMIX warning, as it starts from neutral atoms. Every run is a single point at a structure that r²SCAN relaxed in our DFT code, in a cell that a learned potential had quenched. A defect's structure is a minimum from a search about one site. It needn't be the lowest there, nor its charge the stable one. The cell has one defect for about 100 O, and a uniform background cancels any charge. Its O are matched to the perfect film's by the least movement, which also names any vacant site, and a distance from the defect is from the nearest of that site and its H. The O K edge is the absorption of X-rays by one O's 1s electron, in the dipole approximation, as the mean of three polarisations. The cell is made self-consistent, without spin, with a whole 1s electron or half of one taken from that O and from the cell, in the meta-GGA r²SCAN or LAK. With that density held, the empty levels are found at four special k-points. A line's energy is its level, plus the cost in total energy of the whole hole in the same functional, plus one constant for each method, which puts crystalline ZnO's highest peak at 537.6 eV, the median of seven published spectra, which span 1.1 eV. Lines are Gaussians, 1 eV wide at half height, and there are no vibrations or excitations of a second electron. Everything is for 528 to 548 eV. The edge is where the cross-section first reaches 0.25 Mb, the mean energy is weighted by it, and a peak is a maximum that stands out by 3% of the highest. An initial-state shift is the depth of r²SCAN's 1s level with no hole, less the mean in the perfect cell. For that, the levels of the half of the atoms that lie furthest from the defect are aligned with the perfect cell's. The O is the hydroxyl's, or at a vacancy the one within 4 Å whose level the vacancy changes most, up or down. It's compared with the O at the same site of the perfect film. A film's spectrum would be the mean over all its O. The initial-state shifts aren't corrected for the charged defect's periodic images or background. In, Ga and Zn count as bonded to O within 2.65, 2.35 and 2.5 Å, and to H within 2.45, 2.2 and 2.25, and H to O within 1.3.", "film's_making": "The film is modelled by 6 cubic, periodic and stoichiometric cells of 168 atoms, with no surface and no hydrogen of their own. A learned potential cooled each from a melt, at 10 K/ps from 1,900 to 700 K, at no pressure. 2 more of this film's cells were dropped for beginning to crystallise. r²SCAN relaxed the cells to zero pressure, though a cube keeps a shear stress of about 1 GPa, and aged them: it put a vacancy (neutral, and +2) or a proton at each O, or a hydride beside each metal atom, relaxed, undid that and relaxed again, and kept any form that was over 0.04 eV lower with no O–O or metal–metal bond. A wider search can still find lower ones. A sputtered or ALD film isn't made so, and its structure may differ.", "known_errors": "At three sites in r²SCAN with a whole hole, a 3×3×3 mesh in place of the four k-points changed the cross-section by 1% on average, and moved the edge and peaks by at most 0.1 eV, though a faint peak can come or go. No larger cell was tried, and no second code has repeated a spectrum.", "lab_check": "Six measured peaks of crystalline β-Ga₂O₃, In₂O₃ and Mg(OH)₂ were compared with our nearest ones. On the scale that we had fixed beforehand, from the highest peaks of ZnO and MgO, r²SCAN's with a whole hole were 1.0 eV off on average, or 30% of the peaks' spacing, which misses our bar of 15%. That matched different peaks of MgO, so after seeing the spectra we set the scale here on ZnO alone. On it the miss is 0.5 eV (15%) with a whole hole in either functional, which is no fresh test. Half a hole does as well on the oxides, but gives no separate first peak in the hydroxide. The heights weren't checked, and we found no measured spectrum of a film like these or of a defect.", "series": "O K edges: oxygen vacancies in amorphous In–Ga–Zn oxide (In:Ga:Zn = 4:2:3)", "cell": {"name": "cell 4, site 166", "atoms_with_no_defect": "In32 Ga16 Zn24 O96", "side_Å": 12.96, "film's_density_g/cm³": 6.04}, "charge": "+2", "metals_about_the_vacant_site_in_the_perfect_film": "In2GaZn", "atoms_within_4_Å_of_the_defect_or_described_below,_by_their_numbers_in_this_cell,_xyz_in_Å": "the vacant site: 0.00 0.00 0.00; Zn 55: 1.51 -0.92 -0.36; O 74: 2.16 0.80 -0.20; O 152: 0.44 -1.05 -2.09; O 85: -2.20 0.15 -1.19; Ga 35: -1.31 -1.34 -1.69; In 26: 0.84 2.37 -0.48; In 16: -2.38 1.01 0.73; O 140: -1.27 2.61 -0.23; O 101: 1.26 -2.72 0.19; O 90: 1.14 2.44 1.69; O 96: -1.51 -2.76 -0.55; O 126: 0.09 2.01 -2.52; O 79: -1.60 0.94 2.76; O 78: -0.56 -2.01 2.60; O 95: -3.03 -0.94 1.47; Zn 68: -0.50 -3.29 1.13; Zn 62: 2.91 1.30 1.57; O 123: 3.05 -1.10 1.85; In 29: 0.62 0.30 -3.68; In 9: 0.24 1.83 3.46; Ga 47: -2.10 -0.93 3.21", "about_this_form": ["This form is a minimum in r²SCAN, but not in HSE06. Relaxing it in HSE06 in our DFT code led to another structure, with a move of 1.1 Å and a formation energy about 0.2 eV lower. All values here, HSE06's included, are at r²SCAN's structure."], "O": "atom 152", "is": "the most changed O within 4 Å", "neighbours_(and_how_many_O_each_metal_has)": "Ga at 1.82 Å (4 O), Zn at 2.04 Å (3 O), In at 2.10 Å (5 O)", "from_the_defect_Å": 2.38, "in_the_perfect_film": "Ga at 1.78 Å (4 O), In at 2.05 Å (5 O)", "moved_from_there_Å": 0.79, "initial-state_shift_in_r²SCAN_eV": 0.2, "of_which_the_change_from_the_perfect_film_eV": 0.76, "absorption_in_the_perfect_film": {"cross-section_in_Mb_at_every_0.5_eV_from_528_eV": {"r²SCAN, whole hole": "0.00 0.00 0.00 0.01 0.04 0.12 0.26 0.38 0.53 0.71 0.88 1.06 1.03 0.79 0.64 0.61 0.62 0.69 0.75 0.68 0.56 0.47 0.40 0.38 0.37 0.38 0.39 0.39 0.39 0.38 0.37 0.38 0.38 0.40 0.43 0.41 0.39 0.39 0.41 0.42 0.42", "r²SCAN, half a hole": "0.00 0.00 0.01 0.02 0.07 0.15 0.24 0.36 0.54 0.65 0.73 0.93 1.13 1.06 0.88 0.76 0.79 0.91 0.94 0.86 0.76 0.62 0.51 0.48 0.48 0.47 0.46 0.48 0.47 0.46 0.47 0.45 0.44 0.47 0.47 0.45 0.43 0.42 0.45 0.47 0.45", "LAK, whole hole": "0.00 0.00 0.00 0.01 0.05 0.14 0.26 0.37 0.54 0.73 0.89 1.01 0.97 0.77 0.63 0.61 0.63 0.70 0.74 0.65 0.53 0.45 0.37 0.35 0.36 0.39 0.40 0.38 0.37 0.36 0.36 0.38 0.38 0.39 0.42 0.40 0.38 0.39 0.40 0.41 0.41"}, "peaks_in_eV_(and_Mb)": {"r²SCAN, whole hole": "533.7 (1.08), 537.0 (0.75), 545.1 (0.44)", "r²SCAN, half a hole": "534.1 (1.14), 536.8 (0.95), 544.6 (0.48)", "LAK, whole hole": "533.6 (1.02), 536.9 (0.74), 540.9 (0.40), 545.0 (0.42)"}, "edge_eV": {"r²SCAN, whole hole": 530.97, "r²SCAN, half a hole": 531.05, "LAK, whole hole": 530.96}, "mean_energy_eV": {"r²SCAN, whole hole": 538.25, "r²SCAN, half a hole": 538.39, "LAK, whole hole": 538.22}}, "absorption_with_the_defect": {"cross-section_in_Mb_at_every_0.5_eV_from_528_eV": {"r²SCAN, whole hole": "0.00 0.00 0.00 0.00 0.00 0.01 0.06 0.15 0.33 0.61 0.90 0.97 0.90 0.83 0.82 0.82 0.71 0.64 0.76 0.87 0.78 0.68 0.57 0.48 0.47 0.51 0.52 0.49 0.47 0.46 0.45 0.40 0.36 0.36 0.37 0.35 0.33 0.30 0.26 0.24 0.23", "r²SCAN, half a hole": "0.00 0.00 0.00 0.00 0.01 0.03 0.09 0.19 0.34 0.58 0.80 0.84 0.79 0.83 1.02 0.99 0.77 0.76 1.00 1.06 0.97 0.84 0.69 0.63 0.65 0.67 0.65 0.63 0.62 0.59 0.53 0.48 0.47 0.47 0.45 0.43 0.38 0.32 0.28 0.26 0.26", "LAK, whole hole": "0.00 0.00 0.00 0.00 0.00 0.02 0.07 0.18 0.39 0.69 0.89 0.87 0.82 0.79 0.81 0.82 0.72 0.67 0.78 0.83 0.72 0.63 0.53 0.46 0.45 0.48 0.49 0.47 0.45 0.45 0.44 0.39 0.36 0.37 0.37 0.35 0.32 0.29 0.25 0.24 0.23"}, "peaks_in_eV_(and_Mb)": {"r²SCAN, whole hole": "533.4 (0.98), 537.5 (0.87), 540.8 (0.52)", "r²SCAN, half a hole": "533.3 (0.84), 535.2 (1.05), 537.3 (1.07), 540.5 (0.67)", "LAK, whole hole": "533.1 (0.91), 535.3 (0.82), 537.3 (0.83), 540.8 (0.49)"}, "edge_eV": {"r²SCAN, whole hole": 531.8, "r²SCAN, half a hole": 531.71, "LAK, whole hole": 531.7}, "mean_energy_eV": {"r²SCAN, whole hole": 538.32, "r²SCAN, half a hole": 538.61, "LAK, whole hole": 538.27}}, "change_from_the_perfect_film_eV": {"edge": {"r²SCAN, whole hole": 0.83, "r²SCAN, half a hole": 0.66, "LAK, whole hole": 0.74}, "mean energy": {"r²SCAN, whole hole": 0.07, "r²SCAN, half a hole": 0.22, "LAK, whole hole": 0.06}}, "run_times": ["r²SCAN ground state, with core levels and field gradients, in VASP, 2 runs (167 to 168 atoms): 431 to 927 s each on 16 vCPUs (AMD EPYC).", "r²SCAN single point with a core hole, and its absorption at that density, in VASP, 2 runs (167 to 168 atoms): 1,397 to 2,409 s each on 16 vCPUs (Intel Xeon).", "r²SCAN single point with half a core hole, and its absorption at that density, in VASP, 2 runs (167 to 168 atoms): 1,700 to 1,986 s each on 16 vCPUs (AMD EPYC, Intel Xeon).", "LAK single point with a core hole, and its absorption at that density, in VASP, 2 runs (167 to 168 atoms): 2,252 to 3,045 s each on 16 vCPUs (AMD EPYC).", "LAK ground state, with core levels and field gradients, in VASP, 2 runs (167 to 168 atoms): 510 to 516 s each on 16 vCPUs (Intel Xeon)."]}